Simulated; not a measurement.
{"formula": "NaCd2Zn2P3", "space_group": "R-3m", "property": "Bader charges", "method": {"name": "r²SCAN, with Bader's analysis of the density", "program": "our DFT code", "known_error": "In our tests on over 100 crystals, our DFT code's and VASP's mean charges of an element differed by 0.01 e in the median, and by about 0.3 e at most, in perchlorates, where our DFT code's match a calculation with all the electrons."}, "notes": ["A Bader charge is not an oxidation state: in a salt it's usually smaller, and in an alloy it also counts how the atoms share the space.", "Our own script averages the atoms' charges, and gives any maximum of the density on a bond between two like atoms of a non-metal or metalloid to those atoms."], "structure": {"cell": {"a": 4.065, "c": 35.03}, "sites": [["Na", "3a", 0, 0, 0], ["Cd", "6c", 0, 0, 0.2023], ["Zn", "6c", 0, 0, 0.396], ["P", "3b", 0, 0, 0.5], ["P", "6c", 0, 0, 0.2765]], "relaxed_in": "r²SCAN", "starting_structure": "a calculated one, made by putting other elements into a structure from the Materials Project or the Crystallography Open Database and relaxing it with the learned potential PET-OMat"}, "values": {"mean_charges_e": {"Na": 0.85, "Cd": 0.66, "Zn": 0.57, "P": -1.1}, "mean_basin_volumes_Å3": {"Na": 9.4, "Cd": 20.5, "Zn": 16.6, "P": 27.8}}, "ground_state": {"method": "r²SCAN", "program": "our DFT code", "energy_above_hull_meV_per_atom": 0, "magnetic_order": "none"}, "notes_on_the_results": {"notes": ["The remaining notes are on the crystal's structure and ground state.", "At its size, the gap in r²SCAN is typically 20 to 40% too narrow, by our tests, and can be under half the real one."]}, "run_times": {"this_property": ["Our DFT code, r²SCAN single point with Bader charges (8 atoms, 338 k-points): 20 s on 4 vCPUs (Intel Xeon)."]}}